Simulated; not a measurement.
{"step": "CH3OH* → CH3O* + H*", "covered_by": "CH2CHCHCH2*, 2 in the cell, or 2.0 a nm²", "face": "Ru(0001)", "about": "Part of a network of reactions for the thermal atomic layer deposition of Ru on itself. The slab was cut from the crystal at rev-vdW-DF2's lattice (a = 2.711, c = 4.276 Å), and is 6.4 Å thick, with its lowest 50% of atoms held. In rev-vdW-DF2's tests of this slab with Cl, CO and an adatom, a finer k-mesh than the energies' moved an energy of adsorption by up to 0.01 eV (0.5%), a wider cell (where the site was the same) by 0.01 eV (0.6%), and more held layers by 0.07 eV (3.3%), where the percentages are of those energies' mean size.", "method": "Plane-wave PAW DFT in our DFT code. rev-vdW-DF2 made the structures and vibrations, from starts that learned potentials proposed, and r²SCAN+rVV10, optB88-vdW and RPBE are single points on those structures. optB88-vdW is close kin to rev-vdW-DF2, so their agreement shows little. RPBE has no dispersion, so it binds large fragments too weakly, to the slab and to each other. A star marks what is adsorbed. Energies are electronic, with no zero-point energy unless they say so. PET-MAD ran with D3 dispersion. The slab is Ru64, with its lowest 32 atoms held, in a cell of 1.02 nm² by 22.5 Å, with a dipole correction. Its k-mesh is 2×2 shifted for structures and 3×3 shifted for energies, which are extrapolated from a Gaussian smearing of 0.2 eV. Each energy had a search for lower electronic states. rev-vdW-DF2's also tested for a magnet, and the other methods have spin only where it found one. In a bond or a structure the slab's atoms are marked (s) and the layer's (l), and z is from the slab's highest atom under the layer alone. Atoms count as bonded within 1.22 times the sum of their covalent radii plus 0.1 Å, and hollows of different stacking aren't told apart. Wavenumbers are with the slab held still, so by the reduced mass the stretch of a bond to one of its atoms is too low, by up to about half where that atom is much the lighter. The layer is held still too, so the stretch of a heavy atom's bond to one of its light atoms can be several times too low. The layer's copies are spectators, and whatever the equation names is added to them. Every structure has that same count, which stay whole on the slab but are arranged anew, and its energy is taken against the layer alone, as its own search arranged it, which needn't be the lowest way. What is added can squeeze the spectators into the rest of a small cell, which can cost more than on a wide face at this coverage. Only a metal atom that is added, bare or in a complex, may bond to spectators, and not if one of its ligands is their like. Any other bond to one counts as another species, and so as another step. Whether such a layer would form, or last at a process's temperature, isn't tested here. Each reactant and product is at its lowest found, in a cell of its own with the whole layer.", "the_layer_alone_in_rev-vdW-DF2": {"copies_by_their_bonds": {"C to 1 Ru (×2); C to 2 Ru; C to 3 Ru": 2}}, "search": "The learned potential PET-MAD began 18 scans and 40 guesses with the bonds half made, tried tops in 64 further arrangements of the spectators, and refined the lowest. DFT tried 3 of its lowest paths, and a lower one may exist. Moves between sites, of the spectators too, are taken to be faster than the step.", "known_errors": ["Against 15 barriers of small molecules on Ru, Rh, Ir and NiAl, derived from measurements (three are those of functionals that match molecular beams, one of them RPBE), the mean absolute error was 0.41 eV (46% of the mean size) in rev-vdW-DF2, 0.50 (55%) in r²SCAN+rVV10, 0.35 (39%) in optB88-vdW and 0.16 (18%) in RPBE. On average rev-vdW-DF2 put the 7 from the gas 0.56 eV (77%) too low, the 5 splittings on the surface 0.29 eV (31%) too low and the 3 recombinations 0.28 eV (22%) too high. In rev-vdW-DF2, 29 differences between them of over 0.2 eV (0.87 on average) were 58% off, and 86% had the right sign. So rev-vdW-DF2 missed our pass mark (0.2 eV and 25%, with differences under 50% off and 85% right in sign). RPBE met it. Trends between faces are barely tested. No measured case had a halogen, a precursor or a large ligand, or was on Mo or a silicide.", "That check is of clean faces. Among spectators only two values were checked, water's binding among O on Ru and CO's barrier to burning among O on Rh (with 0.44 of a layer, against the measured 0.5), and the mean absolute error was 0.18 eV (20% of the mean size) in rev-vdW-DF2, 0.33 (37%) in r²SCAN+rVV10, 0.18 (21%) in optB88-vdW and 0.27 (30%) in RPBE. These are too few for a pass.", "A lower arrangement may exist. A fragment that is no step's reactant has seldom had such a start.", "Of 161 random states and tops on covered faces, a search twice as long from another seed found one lower by over 0.1 eV for 29 (18%), by 1.12 eV at most, and only a higher one for 25. It found one for 1 of the 2 that had none.", "In 14 random cases with no spin in the narrower cells, VASP's r²SCAN+rVV10 gave the saddles' heights over their two ends within 0.008 eV of this program's on average (1.0% of their mean size), and 0.04 eV at worst."], "outcome": "The top is a saddle that was converged on DFT's forces, with a negative curvature along its mode. DFT relaxations from its two sides gave the structures before and after it. Those could stop at 0.05 eV/Å, so either may be a shelf and no true minimum.", "top_above_the_reactants_eV": {"covered": {"rev-vdW-DF2": 0.53, "r²SCAN+rVV10": 0.54, "optB88-vdW": 0.58, "RPBE": 0.68, "range": "0.15 eV, 26% of their mean size (0.05 eV without RPBE)"}, "clean": {"rev-vdW-DF2": 0.74, "r²SCAN+rVV10": 0.8, "optB88-vdW": 0.78, "RPBE": 0.84}}, "top_above_the_free_molecule_eV": {"covered": {"rev-vdW-DF2": -0.04, "r²SCAN+rVV10": -0.16, "optB88-vdW": -0.04, "RPBE": 0.85, "range": "1.01 eV, 371% of their mean size (0.12 eV without RPBE)", "signs": "differ, but only by RPBE's"}, "clean": {"rev-vdW-DF2": -0.02, "r²SCAN+rVV10": -0.11, "optB88-vdW": 0.0, "RPBE": 0.72}}, "top_above_the_products_eV": {"covered": {"rev-vdW-DF2": 1.13, "r²SCAN+rVV10": 1.19, "optB88-vdW": 1.23, "RPBE": 1.19, "range": "0.10 eV, 8% of their mean size (0.10 eV without RPBE)"}, "clean": {"rev-vdW-DF2": 1.43, "r²SCAN+rVV10": 1.57, "optB88-vdW": 1.43, "RPBE": 1.3}}, "reaction_energy_eV": {"covered": {"rev-vdW-DF2": -0.61, "r²SCAN+rVV10": -0.65, "optB88-vdW": -0.65, "RPBE": -0.51, "range": "0.14 eV, 23% of their mean size (0.04 eV without RPBE)", "signs": "agree"}, "clean": {"rev-vdW-DF2": -0.69, "r²SCAN+rVV10": -0.77, "optB88-vdW": -0.65, "RPBE": -0.46}}, "rise_of_the_top_from_the_clean_face_eV": {"rev-vdW-DF2": -0.02, "r²SCAN+rVV10": -0.04, "optB88-vdW": -0.04, "RPBE": 0.13, "range": "0.17 eV, of values near zero (0.02 eV without RPBE)", "signs": "differ, but only by RPBE's"}, "rates": {"about": "By transition-state theory, at kT/h over the highest in free energy of the top and the two sides, with no tunnelling, diffusion or count of equivalent paths. Where two fragments meet, a constant is per site, and is to be multiplied by both coverages. The adsorbate's atoms vibrate harmonically on a rigid slab, with imaginary modes and those under 50 cm⁻¹ raised to that, which understates the entropy of what is loosely bound. They leave out the layer's own vibrations and the entropy of its arrangements.", "°C": [200, 300, 400], "forward": {"rev-vdW-DF2_zero_point_change_to_the_top_eV": -0.22, "rev-vdW-DF2_prefactor_over_the_top_at_300_°C_per_s": "3.5e+12", "log10_rate_constant_per_s": {"rev-vdW-DF2": [9.2, 9.8, 10.3], "r²SCAN+rVV10": [9.0, 9.7, 10.1], "optB88-vdW": [8.6, 9.3, 9.9], "RPBE": [7.5, 8.4, 9.1], "range": [1.7, 1.4, 1.2], "range_without_RPBE": [0.6, 0.5, 0.4]}}, "backward": {"rev-vdW-DF2_zero_point_change_to_the_top_eV": -0.09, "rev-vdW-DF2_prefactor_over_the_top_at_300_°C_per_s": "1.2e+13", "log10_rate_constant_per_s": {"rev-vdW-DF2": [1.9, 3.9, 5.3], "r²SCAN+rVV10": [1.3, 3.4, 4.9], "optB88-vdW": [0.9, 3.1, 4.6], "RPBE": [1.3, 3.4, 4.9], "range": [1.0, 0.8, 0.7], "range_without_RPBE": [1.0, 0.8, 0.7]}}, "from_the_gas": {"about": "Of an ideal gas that is trapped at every collision, and then either leaves or takes this step, on 15 sites a nm². It assumes a free way to where the path begins, which may be a ready hole in the layer, so the real chance may be orders of magnitude lower.", "collisions_per_site_and_s_at_10_Pa": [14000.0, 13000.0, 12000.0], "log10_chance_per_collision_if_the_way_in_is_free": {"rev-vdW-DF2": [-1.6, -1.9, -2.0], "r²SCAN+rVV10": [-0.6, -1.0, -1.2], "optB88-vdW": [-1.7, -1.9, -2.1], "RPBE": [-11.1, -9.7, -8.7], "range": [10.5, 8.7, 7.5], "range_without_RPBE": [1.1, 0.9, 0.9]}}}, "in_rev-vdW-DF2": {"apart": {"CH3OH*": "no bond to the slab", "CH3O*": "O to 3 Ru", "H*": "H to 3 Ru"}, "along_the_path": {"before": {"eV_against_the_top_on_the_structures_mesh": -0.52, "parting_O5–H6_Å": 0.99, "bonded": "no bond to the slab"}, "top": {"eV_against_the_top_on_the_structures_mesh": 0.0, "parting_O5–H6_Å": 1.41, "bonded": "O to 1 Ru; H to 1 Ru"}, "after": {"eV_against_the_top_on_the_structures_mesh": -0.93, "parting_O5–H6_Å": 2.97, "bonded": "O to 2 Ru; H to 3 Ru"}}, "at_the_top": {"bonds_to_the_slab_Å": {"O5–Ru(s)": [2.17], "H6–Ru(s)": [1.95]}, "own_bonds_Å": {"C1–H2": 1.11, "C1–H3": 1.1, "C1–H4": 1.1, "C1–O5": 1.41}, "bader_charge_e": -0.41, "bader_charges_e": {"C1": 0.5, "H2": -0.01, "H3": 0.0, "H4": -0.01, "O5": -0.99, "H6": 0.1}, "work_function_eV": {"the_layer_alone": 3.98, "with_it": 3.94}, "wavenumbers_cm-1": "1114i 103 108 164 202 245 317 613 893 1004 1109 1119 1388 1402 1420 2757 2900 2938", "to_the_nearest_spectators_Å": ["H4–H(l) 2.21", "O5–H(l) 2.37"], "structure_Å": "C1 0.00 0.00 2.93; H2 -0.66 0.72 2.39; H3 -0.54 -0.36 3.82; H4 0.91 0.54 3.25; O5 0.35 -1.10 2.12; H6 -0.74 -1.49 1.31; Ru(s) 0.68 -0.90 -0.02; Ru(s) -2.04 -0.95 -0.04; H(l) 2.35 1.60 1.94; H(l) 2.16 -2.54 2.64"}}, "notes": ["CH3OH* is bound differently on the clean face (O to 1 Ru), so the two faces' values are of unlike states.", "In RPBE the reactant lies above the free molecule at this structure, so barriers and rates from that state mean little there."], "doubts": ["The barrier to getting through the layer from the gas has no estimate here, and may be what limits this step."], "run_times": ["a search for a fragment's layers with the learned potential PET-MAD (124 atoms): 1,649 s on 16 vCPUs (AMD EPYC).", "anneals by molecular dynamics, and relaxations with a learned potential, and not DFT (84 atoms): 85 s on one shared H100.", "relaxations with a learned potential, and not DFT (84 atoms): 1 s on one shared H100.", "rev-vdW-DF2 relaxation of a slab in our DFT code, 4 runs (84 atoms): 66 to 121 s each on 16 vCPUs (AMD EPYC).", "rev-vdW-DF2 single point on a slab in our DFT code, with a search for lower electronic states, 4 runs (84 to 90 atoms): 41 to 842 s each on 16 vCPUs (AMD EPYC, Intel Xeon).", "a search for a fragment's poses with the learned potential PET-MAD (70 atoms): 134 s on 16 vCPUs (AMD EPYC).", "a search for a step's saddles with the learned potential PET-MAD, 2 runs (70 to 90 atoms): 313 to 798 s each on 16 vCPUs (AMD EPYC).", "a search for a fragment's poses among spectators with the learned potential PET-MAD (90 atoms): 377 s on 16 vCPUs (Intel Xeon).", "rev-vdW-DF2 search for a saddle and its ends in our DFT code, with the learned potential PET-MAD choosing the steps (90 atoms): 819 s on 16 vCPUs (AMD EPYC).", "r²SCAN+rVV10 single point on a slab in our DFT code, with a search for lower electronic states, 2 runs (84 to 90 atoms): 124 to 284 s each on 16 vCPUs (AMD EPYC, Intel Xeon).", "optB88-vdW single point on a slab in our DFT code, with a search for lower electronic states, 2 runs (84 to 90 atoms): 76 to 113 s each on 16 vCPUs (AMD EPYC, Intel Xeon).", "RPBE single point on a slab in our DFT code, with a search for lower electronic states, 2 runs (84 to 90 atoms): 47 to 71 s each on 16 vCPUs (AMD EPYC, Intel Xeon).", "rev-vdW-DF2 force constants of an adsorbate by finite differences in our DFT code (90 atoms): 486 s on 16 vCPUs (AMD EPYC)."]}